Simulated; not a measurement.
{"formula": "InAlTe2", "space_group": "I4/mcm", "property": "Seebeck coefficient against doping and temperature", "of": {"carriers": "holes"}, "method": {"name": "Boltzmann equation at a constant relaxation time, on r²SCAN's bands with spin–orbit coupling and without rVV10", "program": "The DFT code and BoltzTraP2 26.3.1", "known_error": "In our tests on six undoped semimetals at 300 K, it had the wrong sign in four, and missed the measured coefficients by 9 to 177 μV/K. In later tests with the DFT code on ScAs and WSi₂, whose bands overlap by over 1 eV, it had the right signs, and missed their small coefficients by up to 7 μV/K. In our tests on 18 doped crystals with gaps under 1 eV in r²SCAN, it missed 76 measured coefficients by 24 μV/K in the median, and nine in ten by under 100."}, "notes": ["BoltzTraP2 interpolated the bands from 127 k-points that symmetry leaves distinct, and misses further points near the edges by about 1 meV.", "Each mass is that of one parabolic band with as many holes and the same conductivity or Seebeck coefficient. Those are of the holes alone, and count the undoped crystal's own among them.", "The values without an axis are for grains of all orientations side by side.", "While one sign of carrier conducts, the coefficient depends on how the relaxation time changes with energy, and not on its length. The second set of values has scattering in proportion to the density of states, which in doped crystals missed measurements by more, nearly always falling short, and sometimes had the wrong sign.", "The highest power factor is sought among the dopings of 10¹⁷ to 10²¹ per cm³ that give the coefficient the carriers' own sign, and leave the Fermi level within 0.5 eV of the gap.", "Doping only moves the Fermi level in the static crystal's bands, which is crude at 10²¹ per cm³. Phonon drag and polarons are left out, and whether the crystal can be so doped or so heated isn't calculated."], "caution": "Some of these results are doubtful; see the notes after them.", "structure": {"cell": {"a": 8.495, "c": 6.717}, "sites": [["In", "4a", 0, 0, 0.25], ["Al", "4b", 0, 0.5, 0.25], ["Te", "8h", 0.1695, 0.6695, 0]], "relaxed_in": "r²SCAN+rVV10", "starting_structure": "a calculated one, made by putting other elements into a structure from the Materials Project or the Crystallography Open Database and relaxing it with the learned potential PET-OMat"}, "values": {"net_doping_per_cm3": [1e+18, 1e+19, 1e+20, 1e+21], "seebeck_coefficient_microvolt_per_K": {"300 K": [106, 212, 89, 17], "600 K": [46, 99, 139, 34], "900 K": [17, 41, 140, 50]}, "seebeck_coefficient_with_scattering_by_density_of_states_microvolt_per_K": {"300 K": [5, 135, 65, -1], "600 K": [-24, 15, 97, -2], "900 K": [-33, -17, 77, 1]}, "seebeck_coefficient_by_axis_microvolt_per_K": {"a": {"300 K": [152, 221, 89, 14], "600 K": [103, 145, 140, 28], "900 K": [82, 101, 152, 42]}, "c": {"300 K": [-136, 110, 93, 33], "600 K": [-176, -134, 128, 67], "900 K": [-183, -169, 40, 99]}}, "conductivity_over_relaxation_time_1e18_per_ohm_m_s": {"300 K": [0.46, 0.95, 7.6, 45], "600 K": [2.1, 2.2, 7.2, 44], "900 K": [4.4, 4.5, 7.6, 42]}, "conductivity_over_relaxation_time_by_axis_1e18_per_ohm_m_s": {"a": {"300 K": [0.58, 1.3, 11, 58], "600 K": [2.5, 2.8, 10, 57], "900 K": [5.0, 5.2, 10, 54]}, "c": {"300 K": [0.22, 0.24, 1.5, 19], "600 K": [1.3, 1.1, 1.7, 19], "900 K": [3.3, 3.0, 2.5, 19]}}, "undoped_seebeck_coefficient_microvolt_per_K": {"300 K": 70, "600 K": 39, "900 K": 14}, "undoped_seebeck_coefficient_with_scattering_by_density_of_states_microvolt_per_K": {"300 K": -25, "600 K": -29, "900 K": -35}, "undoped_seebeck_coefficient_by_axis_microvolt_per_K": {"a": {"300 K": 120, "600 K": 98, "900 K": 79}, "c": {"300 K": -164, "600 K": -179, "900 K": -184}}, "undoped_conductivity_over_relaxation_time_1e18_per_ohm_m_s": {"300 K": 0.44, "600 K": 2.1, "900 K": 4.4}, "undoped_conductivity_over_relaxation_time_by_axis_1e18_per_ohm_m_s": {"a": {"300 K": 0.55, "600 K": 2.4, "900 K": 5.0}, "c": {"300 K": 0.23, "600 K": 1.3, "900 K": 3.3}}, "undoped_carriers_of_each_sign_per_cm3": {"300 K": 3e+18, "600 K": 1.5e+19, "900 K": 3.3e+19}, "fermi_level_below_the_valence_band_top_eV": {"300 K": [-0.03, 0.0, 0.1, 0.47], "600 K": [-0.05, -0.03, 0.08, 0.46], "900 K": [-0.06, -0.05, 0.06, 0.44]}, "conductivity_mass_in_electron_masses": {"300 K": [0.33, 0.34, 0.37, 0.63], "600 K": [0.37, 0.38, 0.4, 0.64], "900 K": [0.42, 0.42, 0.44, 0.67]}, "seebeck_mass_in_electron_masses": {"300 K": [0.68, 0.69, 0.68, 0.56], "600 K": [0.66, 0.66, 0.64, 0.56], "900 K": [0.64, 0.63, 0.62, 0.57]}, "highest_power_factor_over_relaxation_time_1e10_W_per_m_K2_s": {"300 K": 6.9, "600 K": 14, "900 K": 20}, "doping_at_that_power_factor_per_cm3": {"300 K": 5e+19, "600 K": 1e+20, "900 K": 2e+20}, "seebeck_coefficient_at_that_power_factor_microvolt_per_K": {"300 K": 136, "600 K": 129, "900 K": 118}, "gap_of_these_bands_eV": 0.06}, "ground_state": {"method": "r²SCAN+rVV10", "program": "dft", "energy_above_hull_meV_per_atom": 0, "magnetic_order": "none"}, "notes_on_the_results": {"notes": ["The undoped crystal's own electrons and holes change the coefficient by 10 μV/K or more up to 10¹⁹ per cm³ at 300 K, up to 10¹⁹ at 600 K and up to 10²⁰ at 900 K, and the second set's often at heavier doping and lower temperature too. Those values hang on the gap, and on giving electrons and holes the same relaxation time. r²SCAN usually makes a gap too narrow. HSE06 gives these bands a gap of 0.18 eV.", "The bands have a gap of 0.06 eV, against a gap of 0.08 eV without spin–orbit coupling. A narrow gap or an overlap can change much with the method, and these results with it.", "Within 0.3 eV of their top, the valence bands have maxima at a point near k = (0, 0, 0.69) (2 valleys). Here k is in the reciprocal axes of the conventional cell. Valleys with a barrier of under 15 meV between them count as one.", "The undoped values hang on the gap, and the coefficient above all on the assumption that electrons and holes have the same relaxation time. At 300, 600 and 900 K the two sets disagree even in its sign, so the bands alone don't settle it.", "The remaining notes are on the crystal's structure and ground state.", "In r²SCAN+rVV10, a gap as narrow as this crystal's is often half the real one, or less."]}, "run_times": {"this_property": ["r²SCAN single point, 3 runs (8 atoms): from 8 s (45 k-points) to 13 s (360 k-points) on 4 vCPUs (AMD EPYC), summing to 31 s.", "r²SCAN single point with band energies, 2 runs (8 atoms, 192 k-points): 11 s (bands at 14 k-points) and 19 s (bands at 95 k-points) on 4 vCPUs (AMD EPYC).", "r²SCAN+SOC single point with band energies, 3 runs (8 atoms, 6×6×6 k-mesh): from 10 s (bands at 27 k-points) to 21 s (bands at 62 k-points) on 16 vCPUs (AMD EPYC), summing to 50 s.", "BoltzTraP2, band interpolation and Boltzmann transport (8 atoms, 3 bands, 127 irreducible k-points): 2 s on 4 vCPUs (Intel Xeon).", "BoltzTraP2, band interpolation and search for valleys (8 atoms, 3 bands, 127 irreducible k-points): 2 s on 4 vCPUs (Intel Xeon).", "Together these used 18 vCPU-minutes."]}}